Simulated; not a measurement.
{"formula": "Y2CrVO8", "space_group": "F222", "property": "magnetic ordering temperature, exchange couplings and magnons", "method": {"name": "r²SCAN+U (U = 1 eV on Cr and 1 eV on V) fit to collinear orders' energies, with a classical Monte Carlo", "program": "The DFT code and UppASD 6.0.2", "known_error": "On oxides and fluorides with a U it was mostly too low, and came within a quarter of the measured ordering temperature for 7 of 9 in our first test but only 1 of 11 in a second, where it gave 0.1 to 2 times the measured one, and it was far too high for a ferromagnetic iodide."}, "notes": ["These values belong to the calculated collinear order, which may well not be the real one, and another order would have others.", "The couplings are from the energies of collinear orders, with the relaxed crystal held. 8 runs were made, in cells of up to 24 atoms. The k-meshes have 54 to 75 points.", "They are fitted to E = −Σ J e·e over pairs of unit vectors, so a positive J favours parallel spins. There are 4 couplings, out to 7.1 Å, which take in those of longer bonds. They have as many terms as there are energies, so nothing tests the fit.", "The Curie–Weiss temperature is much rougher than an ordering temperature, and can have the wrong sign where couplings compete.", "A coupling's neighbours are the number of such pairs that an atom of its first site has, on average.", "With the same couplings, quantum spins S would have mean-field and Curie–Weiss temperatures (S + 1)/S times as large as these classical ones.", "With a U the couplings and magnons may still be too strong. Classical spins order too low, which can hide that in the temperature.", "The remaining notes are on the crystal's structure and ground state.", "r²SCAN+U can choose the wrong magnetic order, or give one to a crystal that really has none.", "With a U, an order of the d orbitals can distort a crystal far more than it really does."], "caution": "The crystal's structure or ground state is in some doubt; see the notes after the results.", "values": {"curie_temperature_K": 4.9, "mean_field_temperature_K": 6.3, "curie_weiss_temperature_K": 6.3, "model_keeps_the_order": true, "magnon_bandwidth_meV": 5.6, "spin_wave_stiffness_meV_Å2": 19, "exchange_stiffness_pJ_per_m": 0.05, "mean_spins_with_what_they_induce_μB": {"Cr": 1.0}, "chief_couplings": [{"pair": "Cr–Cr", "distance_Å": 5.91, "neighbours": 4, "J_meV": 0.24}, {"pair": "Cr–Cr", "distance_Å": 5.95, "neighbours": 4, "J_meV": 0.11}, {"pair": "Cr–Cr", "distance_Å": 6.27, "neighbours": 2, "J_meV": 0.01}, {"pair": "Cr–Cr", "distance_Å": 7.12, "neighbours": 4, "J_meV": 0.05}]}, "structure": {"cell": {"a": 6.266, "b": 10.028, "c": 10.113}, "sites": [["Y", "4a", 0, 0, 0], ["Y", "4c", 0.25, 0.25, 0.25], ["Cr", "4b", 0, 0, 0.5], ["V", "4d", 0.25, 0.25, 0.75], ["O", "16k", 0.0752, 0.1568, 0.8407], ["O", "16k", 0.1731, 0.0953, 0.4125]], "relaxed_in": "r²SCAN+U (U = 1 eV on Cr and 1 eV on V)", "starting_structure": "a calculated one, made by putting other elements into a structure from the Materials Project or the Crystallography Open Database and relaxing it with the learned potential PET-OMat"}, "ground_state": {"method": "r²SCAN+U", "program": "dft", "energy_above_hull_meV_per_atom": 1, "magnetic_order": "ferromagnetic", "kind_of_order_is_decided_in_this_method": false}, "notes_on_the_results": {"notes": ["All of one atom's couplings add up to: Cr +1.62 meV.", "In the model this order is stable against every small turn, so no spiral, canting or other order lies lower.", "The magnons are from linear spin-wave theory without anisotropy. Their stiffness is the geometric mean of three principal values that run from 15 to 29 meV Å².", "The remaining notes are on the crystal's structure and ground state.", "The crystal's relaxation began in space group I-4m2 with 12 atoms in the primitive cell, and didn't keep that symmetry.", "The magnetic order is undecided, since the lowest states are too close to rank with confidence.", "The gap depends on the order: in r²SCAN+U and on the same k-points, another state, with opposed spins and no net moment, has a gap that is 0.15 eV wider.", "In our tests on oxides of tetravalent or pentavalent Cr, so narrow a gap in r²SCAN with a U was typically a quarter of HSE06's. So it may be several times too narrow, though the only one that we could set against measurement was too wide."]}, "run_times": {"this_property": ["r²SCAN+U single point, 2 runs (24 atoms, 54 k-points, spin-polarised): 57 to 61 s each on 4 vCPUs (AMD EPYC).", "r²SCAN+U single point, 6 runs (24 atoms, spin-polarised): from 18 s (75 k-points) to 39 s (60 k-points) on 16 vCPUs (AMD EPYC), summing to 2.5 min.", "UppASD, classical Heisenberg Monte Carlo temperature scan with the model's ground state and spin waves (1 spin and 7 couplings per cell, supercells of some thousands of spins): 14 s on 16 vCPUs (Intel Xeon).", "Together these used 51 vCPU-minutes."]}}